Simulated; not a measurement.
{"material": "amorphous Ga₂Hf₂O₇ on Si₃Ge", "family": "amorphous insulators on silicon, germanium and other cubic channels", "design": {"channel": "Si3Ge", "host": "Hf", "guest": "Ga", "share": 0.5, "nitrogen": 0}, "what": "one periodic stack of amorphous Ga₂Hf₂O₇ and Si₃Ge(001), with two interfaces", "formula": "Ga22Hf22Ge24O93Si64", "method": "A stack is periodic, with two abrupt interfaces on Si₃Ge(001), and has no native oxide, interlayer, hydrogen or fixed charge. The insulator has just enough extra anions to take the electrons of the faces' cut bonds. The channel is an unstrained, ordered cell of eight atoms, and not a random alloy. The insulator was melted and quenched between the faces by the learned potential PET-MAD, with every mass set to 25 u, under restraints that keep the channel whole, its back bonds free of anions, the anions apart and the film unpolarised. Then r²SCAN relaxed it for up to about eight steps at one k-point, with the channel's inner planes held, and lined up the two sides by the potentials at their atoms. The insulator's edges are medians over 6 cells of the glass alone, which PET-MAD quenched and r²SCAN relaxed. They are from PBE0 with 1/ε∞ of exact exchange, in one snapshot of PET-MAD's zero-point and 300 K vibrations. The channel's edges are HSE06's at r²SCAN's lattice, with the valence edge raised as spin–orbit coupling raises r²SCAN's. The code is our DFT code, but for the channel's lattice and spin–orbit shift and the glass's ε∞, which are VASP's.", "check_against_measurements": {"summary": "This method failed its check, against internal photoemission from one group on 12 channels and photoemission from seven groups on silicon. Between channels, a change in the insulator's conduction edge over the channel's valence edge was 0.68 eV off (root mean square), where 0.5 was allowed and predicting no change gives 0.70. A change of insulator was 0.69 eV off for electrons, against 0.64, and 0.87 for holes, against 0.92. Without silica, both were about twice as far off as predicting no change. Against internal photoemission, the conduction edges of insulators other than silica lay 0.5 eV too low on silicon, on average, and 0.5 eV too high on germanium. Barriers for holes were 0.7 eV too high on average, and Al₂O₃'s and HfO₂'s on silicon 0.9 to 2.3 eV too high. Nine of the alloy channels weren't compared, SiGe among them. The channel's gap, which the barrier for electrons subtracts, is unchecked, as are the density, the permittivity and the bonds.", "properties": {}}, "caveats": ["The potential feels no long-range field, and it sets where the ions near the interface end up, and so the interface's dipole. Melting eight pairs again in r²SCAN moved their mean barriers by up to 0.7 eV, and the standard errors leave that out.", "A stack has a gap if r²SCAN gives it over 0.3 eV at its one k-point. The others are averaged in, and the mean is unsound if they are the majority.", "By our own rule, a cell is partly crystallised if its cations' strongest Bragg peak is over half a perfect crystal's. Glassy ones have 0.15 to 0.4 of it, and some lie between.", "The hybrid's gaps of these glasses can miss those of real films by about 2 eV either way. Silica's is 9.9 eV against a measured 8.9 (Afanas'ev and Stesmans, 2000)."], "against_photoemission": "This very pair wasn't compared. In the check's Al₂Hf₂O₇ on Si, the insulator's conduction edge over the channel's valence edge is 0.76 eV below one group's measured value, and the barrier for holes is 1.77 eV above one group's measured value. In the check's HfO₂ on Si, the insulator's conduction edge over the channel's valence edge is 0.65 eV below the median of 3 series of measurements (whose values span 0.1 eV), and the barrier for holes is 1.12 eV above the median of 6 series of measurements (whose values span 0.6 eV). In the check's Hf₀.₇Si₀.₃O₂ on Si, the insulator's conduction edge over the channel's valence edge is 0.37 eV below the median of 2 series of measurements (whose values span 0.5 eV), and the barrier for holes is 1.20 eV above the median of 2 series of measurements (whose values span 0.6 eV). In the check's Hf₀.₉Si₀.₁O₂ on Si, the insulator's conduction edge over the channel's valence edge is 0.25 eV below one group's measured value, and the barrier for holes is 0.63 eV above one group's measured value. This design may miss by another amount.", "this_stack": {"electron_barrier_ev": 1.321, "hole_barrier_ev": 3.361, "r2scan_gap_at_one_k_point_ev": 1.047}, "mean_of_all_stacks": {"electron_barrier_ev": 1.142, "hole_barrier_ev": 3.539, "percent_with_a_gap": 60.0}, "partly_crystallised": false, "strongest_bragg_peak_of_the_cations": 0.231, "mean_atom_of_the_channel_faces": {"bonds_to_insulator_anions": 2.062, "bonds_to_insulator_cations": 0.0, "bonds_along_the_face": 0.0, "share_with_under_four_bonds": 0.0}, "largest_force_left_ev_angstrom": 0.12, "quench_ps": 14.4, "structure_from_learned_potential": {"lattice_angstrom": [[10.99, 0.0, 0.0], [0.0, 10.99, 0.0], [0.0, 0.0, 31.42]], "sites_fractional": [["Si", 0.0224, 0.013, 0.4418], ["Si", 0.224, 0.2228, 0.4375], ["Si", 0.027, 0.5029, 0.441], ["Si", 0.2289, 0.713, 0.4389], ["Si", 0.5179, 0.0218, 0.4362], ["Si", 0.7304, 0.2157, 0.4402], ["Si", 0.526, 0.5204, 0.4379], ["Si", 0.7337, 0.7238, 0.4456], ["Ge", 0.1231, 0.3671, 0.3932], ["Si", 0.3756, 0.1275, 0.3943], ["Ge", 0.1237, 0.866, 0.3977], ["Si", 0.3795, 0.6227, 0.3947], ["Ge", 0.628, 0.3674, 0.3972], ["Si", 0.8779, 0.1178, 0.3965], ["Ge", 0.6274, 0.8677, 0.3982], ["Si", 0.8797, 0.621, 0.4003], ["Si", 0.9941, 0.2456, 0.3502], ["Ge", 0.2501, 0.9963, 0.3513], ["Si", 0.9958, 0.7466, 0.3522], ["Ge", 0.252, 0.498, 0.3501], ["Si", 0.4983, 0.2519, 0.3505], ["Ge", 0.7509, 0.9958, 0.3513], ["Si", 0.4994, 0.7509, 0.351], ["Ge", 0.754, 0.4995, 0.3524], ["Si", 0.1236, 0.1264, 0.3061], ["Si", 0.3764, 0.3736, 0.3061], ["Si", 0.1236, 0.6264, 0.3061], ["Si", 0.3764, 0.8736, 0.3061], ["Si", 0.6236, 0.1264, 0.3061], ["Si", 0.8764, 0.3736, 0.3061], ["Si", 0.6236, 0.6264, 0.3061], ["Si", 0.8764, 0.8736, 0.3061], ["Si", 0.9986, 0.0014, 0.2633], ["Si", 0.2514, 0.2486, 0.2633], ["Si", 0.9986, 0.5014, 0.2633], ["Si", 0.2514, 0.7486, 0.2633], ["Si", 0.4986, 0.0014, 0.2633], ["Si", 0.7514, 0.2486, 0.2633], ["Si", 0.4986, 0.5014, 0.2633], ["Si", 0.7514, 0.7486, 0.2633], ["Ge", 0.1236, 0.3736, 0.2196], ["Si", 0.3764, 0.1264, 0.2196], ["Ge", 0.1236, 0.8736, 0.2196], ["Si", 0.3764, 0.6264, 0.2196], ["Ge", 0.6236, 0.3736, 0.2196], ["Si", 0.8764, 0.1264, 0.2196], ["Ge", 0.6236, 0.8736, 0.2196], ["Si", 0.8764, 0.6264, 0.2196], ["Si", 0.9986, 0.2486, 0.1749], ["Ge", 0.2514, 0.0014, 0.1749], ["Si", 0.9986, 0.7486, 0.1749], ["Ge", 0.2514, 0.5014, 0.1749], ["Si", 0.4986, 0.2486, 0.1749], ["Ge", 0.7514, 0.0014, 0.1749], ["Si", 0.4986, 0.7486, 0.1749], ["Ge", 0.7514, 0.5014, 0.1749], ["Si", 0.1236, 0.1264, 0.1312], ["Si", 0.3764, 0.3736, 0.1312], ["Si", 0.1236, 0.6264, 0.1312], ["Si", 0.3764, 0.8736, 0.1312], ["Si", 0.6236, 0.1264, 0.1312], ["Si", 0.8764, 0.3736, 0.1312], ["Si", 0.6236, 0.6264, 0.1312], ["Si", 0.8764, 0.8736, 0.1312], ["Si", 0.0008, 0.003, 0.0874], ["Si", 0.2483, 0.2474, 0.0873], ["Si", 0.9959, 0.5052, 0.0867], ["Si", 0.2512, 0.7499, 0.0866], ["Si", 0.4988, 0.0002, 0.0879], ["Si", 0.7535, 0.2502, 0.0873], ["Si", 0.5014, 0.5003, 0.0918], ["Si", 0.7509, 0.7503, 0.0897], ["Ge", 0.1109, 0.3663, 0.0436], ["Si", 0.377, 0.1225, 0.0436], ["Ge", 0.1222, 0.8729, 0.0411], ["Si", 0.3886, 0.6251, 0.0482], ["Ge", 0.6188, 0.3781, 0.0465], ["Si", 0.8956, 0.1442, 0.0437], ["Ge", 0.6204, 0.867, 0.0457], ["Si", 0.8766, 0.6406, 0.0435], ["Si", 0.0395, 0.2352, 0.9828], ["Ge", 0.2458, 0.0057, 0.9936], ["Si", 0.9709, 0.7847, 0.9961], ["Ge", 0.2685, 0.4851, 0.0076], ["Si", 0.476, 0.2728, 0.0039], ["Ge", 0.7628, 0.0021, 0.01], ["Si", 0.5196, 0.7237, 0.0004], ["Ge", 0.7334, 0.5224, 0.0028], ["O", 0.5794, 0.4972, 0.8626], ["O", 0.1619, 0.149, 0.9759], ["O", 0.5485, 0.1812, 0.6368], ["O", 0.8727, 0.162, 0.7939], ["O", 0.0271, 0.0257, 0.6434], ["O", 0.9771, 0.957, 0.4864], ["O", 0.1323, 0.7347, 0.8696], ["Ga", 0.4191, 0.8439, 0.5089], ["O", 0.3305, 0.6098, 0.8676], ["Hf", 0.2627, 0.6277, 0.6656], ["O", 0.7029, 0.6525, 0.6728], ["Hf", 0.5959, 0.1458, 0.9112], ["Ga", 0.4668, 0.8193, 0.5939], ["O", 0.3291, 0.8642, 0.8636], ["O", 0.6124, 0.4108, 0.6364], ["O", 0.4042, 0.3366, 0.5681], ["Ga", 0.0846, 0.8586, 0.6324], ["O", 0.9923, 0.4254, 0.4833], ["O", 0.6217, 0.6289, 0.9818], ["Hf", 0.4965, 0.2023, 0.7765], ["O", 0.2806, 0.76, 0.4857], ["Ga", 0.6361, 0.5742, 0.6263], ["Hf", 0.338, 0.4119, 0.5178], ["O", 0.1915, 0.5525, 0.7979], ["O", 0.7646, 0.5654, 0.7907], ["O", 0.8159, 0.3625, 0.7002], ["Hf", 0.2679, 0.7307, 0.8167], ["O", 0.7958, 0.1662, 0.6194], ["Ga", 0.7425, 0.5125, 0.8455], ["Hf", 0.834, 0.9828, 0.6386], ["O", 0.0888, 0.8861, 0.5719], ["O", 0.6397, 0.779, 0.7413], ["O", 0.0046, 0.7224, 0.9516], ["O", 0.263, 0.2879, 0.4816], ["O", 0.191, 0.6886, 0.6113], ["O", 0.5653, 0.8227, 0.5454], ["Ga", 0.4218, 0.8659, 0.9158], ["Hf", 0.9491, 0.7406, 0.888], ["Ga", 0.1691, 0.1373, 0.7787], ["Hf", 0.1792, 0.7125, 0.5491], ["Ga", 0.4903, 0.3568, 0.8567], ["O", 0.2694, 0.0115, 0.6911], ["O", 0.8053, 0.0963, 0.6955], ["O", 0.3351, 0.8271, 0.5592], ["O", 0.5938, 0.2268, 0.849], ["Ga", 0.893, 0.0788, 0.7457], ["O", 0.9115, 0.6757, 0.7312], ["Ga", 0.7598, 0.228, 0.8281], ["Hf", 0.4338, 0.3333, 0.6283], ["O", 0.999, 0.543, 0.8949], ["Ga", 0.6862, 0.7901, 0.8756], ["O", 0.7193, 0.0494, 0.9574], ["O", 0.0873, 0.3496, 0.9479], ["O", 0.7771, 0.7678, 0.4921], ["O", 0.3157, 0.2057, 0.6537], ["O", 0.4989, 0.9432, 0.7183], ["Hf", 0.4414, 0.0725, 0.6758], ["Hf", 0.1433, 0.1454, 0.6768], ["Ga", 0.733, 0.7977, 0.5466], ["O", 0.5486, 0.0441, 0.7971], ["O", 0.1267, 0.9916, 0.816], ["O", 0.772, 0.1261, 0.8811], ["O", 0.5649, 0.2208, 0.9684], ["O", 0.0184, 0.9355, 0.9001], ["O", 0.0051, 0.6545, 0.5477], ["Hf", 0.9201, 0.392, 0.9167], ["O", 0.4329, 0.2757, 0.9037], ["Ga", 0.2741, 0.8611, 0.7177], ["O", 0.4579, 0.9222, 0.6385], ["O", 0.4679, 0.4738, 0.4823], ["O", 0.9685, 0.4524, 0.7543], ["Hf", 0.5163, 0.8761, 0.7797], ["O", 0.6892, 0.8982, 0.654], ["Ga", 0.9731, 0.9804, 0.5433], ["O", 0.8199, 0.3697, 0.8628], ["O", 0.975, 0.158, 0.5465], ["Hf", 0.0105, 0.4066, 0.6911], ["Hf", 0.184, 0.97, 0.8786], ["Ga", 0.8695, 0.6796, 0.6749], ["O", 0.4456, 0.9733, 0.4777], ["O", 0.0324, 0.2795, 0.6406], ["O", 0.922, 0.811, 0.6444], ["O", 0.0658, 0.0749, 0.7354], ["O", 0.1258, 0.7564, 0.771], ["O", 0.3266, 0.8678, 0.7738], ["Hf", 0.5627, 0.7958, 0.6816], ["Hf", 0.1827, 0.5738, 0.9014], ["O", 0.668, 0.8227, 0.8195], ["Hf", 0.7919, 0.7508, 0.7757], ["O", 0.3817, 0.7303, 0.6997], ["O", 0.8981, 0.3772, 0.5645], ["O", 0.1285, 0.2921, 0.7125], ["O", 0.2198, 0.4042, 0.8784], ["Ga", 0.8017, 0.4201, 0.7578], ["O", 0.6264, 0.6217, 0.4531], ["O", 0.5398, 0.7459, 0.8963], ["O", 0.7837, 0.6449, 0.8783], ["O", 0.8262, 0.9258, 0.5708], ["O", 0.8901, 0.9099, 0.9857], ["O", 0.9319, 0.2004, 0.9462], ["O", 0.1235, 0.12, 0.4521], ["O", 0.9341, 0.5437, 0.6437], ["O", 0.4322, 0.7971, 0.9695], ["O", 0.1579, 0.7971, 0.6813], ["Ga", 0.4891, 0.6359, 0.8567], ["O", 0.7422, 0.6383, 0.5801], ["O", 0.5572, 0.1997, 0.7153], ["O", 0.8845, 0.9132, 0.759], ["O", 0.6231, 0.1174, 0.4523], ["O", 0.8058, 0.8622, 0.9043], ["O", 0.1307, 0.5502, 0.7018], ["O", 0.3324, 0.1496, 0.763], ["O", 0.2401, 0.5614, 0.9592], ["Ga", 0.0244, 0.8807, 0.7897], ["O", 0.5066, 0.6839, 0.6262], ["Hf", 0.8693, 0.0294, 0.9204], ["Ga", 0.0653, 0.599, 0.7557], ["Ga", 0.9337, 0.2357, 0.5973], ["Hf", 0.2577, 0.2761, 0.9214], ["O", 0.3983, 0.3538, 0.8089], ["O", 0.2089, 0.1432, 0.8866], ["Ga", 0.2305, 0.3936, 0.8141], ["Hf", 0.6989, 0.2391, 0.6714], ["O", 0.926, 0.7761, 0.824], ["O", 0.8087, 0.4524, 0.9584], ["O", 0.3572, 0.3513, 0.9834], ["O", 0.1302, 0.6073, 0.4541], ["O", 0.246, 0.5481, 0.5386], ["O", 0.7848, 0.2591, 0.4853], ["O", 0.4519, 0.7042, 0.8056], ["O", 0.5147, 0.9985, 0.906], ["Ga", 0.9234, 0.2975, 0.5112], ["O", 0.2727, 0.9522, 0.9404], ["Hf", 0.9043, 0.5532, 0.5811], ["O", 0.351, 0.4759, 0.6529], ["O", 0.6846, 0.329, 0.7844], ["O", 0.1298, 0.2702, 0.8081]]}, "structure_after_r2scan": {"lattice_angstrom": [[10.99, 0.0, 0.0], [0.0, 10.99, 0.0], [0.0, 0.0, 31.42]], "sites_fractional": [["Si", 0.0216, 0.0148, 0.4398], ["Si", 0.2239, 0.2237, 0.4353], ["Si", 0.0252, 0.5043, 0.439], ["Si", 0.2289, 0.714, 0.4367], ["Si", 0.5173, 0.0228, 0.4342], ["Si", 0.7303, 0.2166, 0.4379], ["Si", 0.525, 0.5214, 0.4361], ["Si", 0.7318, 0.7258, 0.4432], ["Ge", 0.1223, 0.3681, 0.392], ["Si", 0.3758, 0.1287, 0.3933], ["Ge", 0.1233, 0.8671, 0.3968], ["Si", 0.3793, 0.6229, 0.3937], ["Ge", 0.6268, 0.3683, 0.3963], ["Si", 0.878, 0.119, 0.3955], ["Ge", 0.6262, 0.8688, 0.397], ["Si", 0.8786, 0.6226, 0.3998], ["Si", 0.9941, 0.2456, 0.3492], ["Ge", 0.2503, 0.9973, 0.3505], ["Si", 0.9956, 0.7465, 0.3514], ["Ge", 0.2519, 0.4985, 0.3492], ["Si", 0.4984, 0.252, 0.3496], ["Ge", 0.751, 0.9969, 0.3504], ["Si", 0.4994, 0.7507, 0.3501], ["Ge", 0.7538, 0.5005, 0.3517], ["Si", 0.1236, 0.1264, 0.3061], ["Si", 0.3764, 0.3736, 0.3061], ["Si", 0.1236, 0.6264, 0.3061], ["Si", 0.3764, 0.8736, 0.3061], ["Si", 0.6236, 0.1264, 0.3061], ["Si", 0.8764, 0.3736, 0.3061], ["Si", 0.6236, 0.6264, 0.3061], ["Si", 0.8764, 0.8736, 0.3061], ["Si", 0.9986, 0.0014, 0.2633], ["Si", 0.2514, 0.2486, 0.2633], ["Si", 0.9986, 0.5014, 0.2633], ["Si", 0.2514, 0.7486, 0.2633], ["Si", 0.4986, 0.0014, 0.2633], ["Si", 0.7514, 0.2486, 0.2633], ["Si", 0.4986, 0.5014, 0.2633], ["Si", 0.7514, 0.7486, 0.2633], ["Ge", 0.1236, 0.3736, 0.2196], ["Si", 0.3764, 0.1264, 0.2196], ["Ge", 0.1236, 0.8736, 0.2196], ["Si", 0.3764, 0.6264, 0.2196], ["Ge", 0.6236, 0.3736, 0.2196], ["Si", 0.8764, 0.1264, 0.2196], ["Ge", 0.6236, 0.8736, 0.2196], ["Si", 0.8764, 0.6264, 0.2196], ["Si", 0.9986, 0.2486, 0.1749], ["Ge", 0.2514, 0.0014, 0.1749], ["Si", 0.9986, 0.7486, 0.1749], ["Ge", 0.2514, 0.5014, 0.1749], ["Si", 0.4986, 0.2486, 0.1749], ["Ge", 0.7514, 0.0014, 0.1749], ["Si", 0.4986, 0.7486, 0.1749], ["Ge", 0.7514, 0.5014, 0.1749], ["Si", 0.1236, 0.1264, 0.1312], ["Si", 0.3764, 0.3736, 0.1312], ["Si", 0.1236, 0.6264, 0.1312], ["Si", 0.3764, 0.8736, 0.1312], ["Si", 0.6236, 0.1264, 0.1312], ["Si", 0.8764, 0.3736, 0.1312], ["Si", 0.6236, 0.6264, 0.1312], ["Si", 0.8764, 0.8736, 0.1312], ["Si", 1.0, 0.0027, 0.0868], ["Si", 0.2465, 0.2486, 0.087], ["Si", 0.9955, 0.5051, 0.0864], ["Si", 0.25, 0.7509, 0.0864], ["Si", 0.4976, 0.0005, 0.0877], ["Si", 0.7536, 0.251, 0.0867], ["Si", 0.5007, 0.5012, 0.0915], ["Si", 0.7496, 0.751, 0.0892], ["Ge", 0.1109, 0.3691, 0.0422], ["Si", 0.3759, 0.1246, 0.0429], ["Ge", 0.1208, 0.8734, 0.0395], ["Si", 0.3862, 0.6258, 0.0476], ["Ge", 0.6183, 0.3793, 0.0455], ["Si", 0.8915, 0.1408, 0.042], ["Ge", 0.6173, 0.8668, 0.0449], ["Si", 0.8751, 0.6405, 0.0424], ["Si", 0.0305, 0.2371, 0.9839], ["Ge", 0.2403, 0.0124, 0.9934], ["Si", 0.9687, 0.7845, 0.9946], ["Ge", 0.2687, 0.4864, 0.007], ["Si", 0.4743, 0.2747, 0.003], ["Ge", 0.759, 0.9984, 0.0091], ["Si", 0.5156, 0.7245, 0.9999], ["Ge", 0.7287, 0.5264, 0.0021], ["O", 0.5693, 0.4975, 0.8602], ["O", 0.1554, 0.1523, 0.9741], ["O", 0.5412, 0.1831, 0.6371], ["O", 0.8609, 0.1514, 0.795], ["O", 0.0187, 0.0335, 0.6409], ["O", 0.9763, 0.9595, 0.4847], ["O", 0.1223, 0.7364, 0.8676], ["Ga", 0.4116, 0.8489, 0.5076], ["O", 0.3187, 0.61, 0.866], ["Hf", 0.2581, 0.6285, 0.6638], ["O", 0.6967, 0.6582, 0.6702], ["Hf", 0.5875, 0.1464, 0.91], ["Ga", 0.4602, 0.827, 0.5927], ["O", 0.3191, 0.8657, 0.8629], ["O", 0.6045, 0.4153, 0.6345], ["O", 0.4004, 0.3378, 0.5666], ["Ga", 0.0737, 0.8694, 0.6309], ["O", 0.9914, 0.4276, 0.4818], ["O", 0.6173, 0.6311, 0.9798], ["Hf", 0.4884, 0.2038, 0.7773], ["O", 0.2777, 0.7629, 0.4838], ["Ga", 0.6281, 0.5786, 0.6243], ["Hf", 0.3371, 0.4128, 0.5157], ["O", 0.1817, 0.5541, 0.7967], ["O", 0.7568, 0.5663, 0.7897], ["O", 0.8079, 0.3672, 0.6987], ["Hf", 0.2582, 0.7332, 0.8159], ["O", 0.7866, 0.1714, 0.6185], ["Ga", 0.7336, 0.5134, 0.845], ["Hf", 0.8233, 0.9872, 0.6363], ["O", 0.0814, 0.8864, 0.571], ["O", 0.633, 0.78, 0.7395], ["O", 0.003, 0.7234, 0.9494], ["O", 0.263, 0.2895, 0.4794], ["O", 0.194, 0.6773, 0.608], ["O", 0.5587, 0.828, 0.5438], ["Ga", 0.4126, 0.8677, 0.9155], ["Hf", 0.94, 0.7425, 0.8867], ["Ga", 0.1616, 0.1383, 0.7785], ["Hf", 0.1759, 0.7115, 0.5476], ["Ga", 0.4787, 0.3573, 0.857], ["O", 0.2593, 0.0143, 0.6912], ["O", 0.7961, 0.0985, 0.6947], ["O", 0.3282, 0.8316, 0.5578], ["O", 0.5829, 0.2279, 0.8467], ["Ga", 0.8839, 0.0788, 0.745], ["O", 0.9031, 0.6759, 0.7297], ["Ga", 0.7518, 0.2285, 0.8277], ["Hf", 0.4278, 0.3343, 0.6267], ["O", 0.9892, 0.5428, 0.8934], ["Ga", 0.6758, 0.793, 0.8745], ["O", 0.7107, 0.0461, 0.9566], ["O", 0.0774, 0.3527, 0.948], ["O", 0.7734, 0.7714, 0.49], ["O", 0.307, 0.2072, 0.6518], ["O", 0.494, 0.9454, 0.7173], ["Hf", 0.4319, 0.0759, 0.6762], ["Hf", 0.136, 0.1509, 0.6758], ["Ga", 0.7259, 0.8014, 0.5442], ["O", 0.5383, 0.0435, 0.7961], ["O", 0.1201, 0.9917, 0.8148], ["O", 0.7634, 0.1293, 0.8807], ["O", 0.5611, 0.2253, 0.9662], ["O", 0.0105, 0.938, 0.8991], ["O", 0.0006, 0.655, 0.5466], ["Hf", 0.912, 0.3911, 0.9162], ["O", 0.422, 0.2725, 0.9027], ["Ga", 0.2611, 0.8615, 0.7165], ["O", 0.4465, 0.9281, 0.6376], ["O", 0.4684, 0.4738, 0.4808], ["O", 0.9619, 0.4542, 0.753], ["Hf", 0.508, 0.8759, 0.7784], ["O", 0.6771, 0.9052, 0.6509], ["Ga", 0.9679, 0.9829, 0.5415], ["O", 0.8106, 0.3706, 0.8617], ["O", 0.9688, 0.1603, 0.5455], ["Hf", 0.0036, 0.4111, 0.6897], ["Hf", 0.1759, 0.9742, 0.8787], ["Ga", 0.8635, 0.6828, 0.6733], ["O", 0.443, 0.9753, 0.4755], ["O", 0.0232, 0.2847, 0.6394], ["O", 0.9123, 0.8184, 0.6439], ["O", 0.0558, 0.0824, 0.7341], ["O", 0.1204, 0.7593, 0.7679], ["O", 0.319, 0.869, 0.7719], ["Hf", 0.5554, 0.7995, 0.68], ["Hf", 0.1716, 0.5768, 0.9015], ["O", 0.6601, 0.8235, 0.8179], ["Hf", 0.7843, 0.7517, 0.7747], ["O", 0.374, 0.734, 0.6979], ["O", 0.8928, 0.3804, 0.5629], ["O", 0.1244, 0.2989, 0.7104], ["O", 0.2085, 0.4059, 0.8783], ["Ga", 0.7954, 0.4245, 0.7565], ["O", 0.6252, 0.6232, 0.4508], ["O", 0.5292, 0.7481, 0.8943], ["O", 0.7739, 0.6483, 0.8762], ["O", 0.8198, 0.9292, 0.5688], ["O", 0.8853, 0.9076, 0.9829], ["O", 0.925, 0.202, 0.9454], ["O", 0.1236, 0.1208, 0.4498], ["O", 0.9285, 0.5492, 0.6415], ["O", 0.4282, 0.797, 0.9683], ["O", 0.1527, 0.8, 0.6762], ["Ga", 0.4779, 0.6361, 0.8559], ["O", 0.7349, 0.6421, 0.5777], ["O", 0.5481, 0.2022, 0.7156], ["O", 0.8793, 0.912, 0.7563], ["O", 0.6242, 0.1171, 0.4496], ["O", 0.7983, 0.8664, 0.901], ["O", 0.1239, 0.5545, 0.6999], ["O", 0.3247, 0.1514, 0.7622], ["O", 0.2374, 0.559, 0.9578], ["Ga", 0.0174, 0.8814, 0.7884], ["O", 0.5001, 0.6899, 0.6242], ["Hf", 0.8618, 0.0316, 0.9203], ["Ga", 0.0591, 0.6003, 0.7545], ["Ga", 0.9251, 0.2386, 0.5961], ["Hf", 0.2468, 0.2779, 0.9221], ["O", 0.3879, 0.3557, 0.8087], ["O", 0.1993, 0.1476, 0.8855], ["Ga", 0.2201, 0.3959, 0.815], ["Hf", 0.6902, 0.2414, 0.6716], ["O", 0.9197, 0.7766, 0.822], ["O", 0.8011, 0.4553, 0.9567], ["O", 0.3552, 0.3526, 0.9823], ["O", 0.1292, 0.609, 0.4511], ["O", 0.2422, 0.5496, 0.5339], ["O", 0.7834, 0.263, 0.4828], ["O", 0.4419, 0.7048, 0.8046], ["O", 0.5067, 0.9992, 0.9037], ["Ga", 0.9205, 0.3008, 0.5097], ["O", 0.2656, 0.9562, 0.9398], ["Hf", 0.8963, 0.5566, 0.5791], ["O", 0.3457, 0.4774, 0.651], ["O", 0.682, 0.3278, 0.7824], ["O", 0.1194, 0.2729, 0.8064]]}, "definitions": "The barrier for holes is the channel's valence edge less the insulator's, and that for electrons is the insulator's conduction edge less the channel's. By our own rule, the glass's valence edge passes over one filled level for every 20 anions, which in oxides usually puts it 0.2 to 0.7 eV under the highest, and with nitrogen can put it further. Its conduction edge passes over up to as many empty levels that are spread over fewer than ten atoms.", "run_times": ["r²SCAN and HSE06 on the channel's crystal in our DFT code (8 atoms): 120 s on 16 vCPUs (Intel Xeon).", "melt, quench and vibrations of the glass with PET-MAD, 6 runs (110 atoms): 1,076 to 1,685 s each on 4 vCPUs (Intel Xeon).", "r²SCAN relaxation of the glass in our DFT code, 6 runs (110 atoms): 216 to 539 s each on 16 vCPUs (AMD EPYC).", "levels of the glass in our DFT code, once with HSE06 and twice with dielectric-dependent PBE0, 6 runs (110 atoms): 463 to 854 s each on 16 vCPUs (AMD EPYC, Intel Xeon).", "melt and quench of the insulator on the channel with PET-MAD, 10 runs (225 atoms): 905 to 1,624 s each on 16 vCPUs (AMD EPYC, Intel Xeon).", "r²SCAN relaxation of the stack in our DFT code, 10 runs (225 atoms): 192 to 429 s each on 16 vCPUs (AMD EPYC, Intel Xeon)."]}